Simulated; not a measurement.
{"formula": "KBa2Ga2F11", "space_group": "I4/mmm", "property": "band gap", "method": {"name": "HSE06, without phonons or spin–orbit coupling, but for the values that name the coupling", "program": "dft"}, "notes": ["Coordinates of k are in the reciprocal axes of the conventional cell."], "values": {"band_gap_eV": 8.71, "gap_type": "direct", "valence_top_at": "Γ", "conduction_bottom_at": "Γ", "least_direct_gap_eV": 8.71, "band_gap_with_spin_orbit_eV": 8.71}, "structure": {"cell": {"a": 5.84, "c": 15.295}, "sites": [["K", "2a", 0, 0, 0], ["Ba", "4d", 0, 0.5, 0.25], ["Ga", "4e", 0, 0, 0.3785], ["F", "2b", 0, 0, 0.5], ["F", "4e", 0, 0, 0.2525], ["F", "16m", 0.228, 0.228, 0.3708]], "relaxed_in": "r²SCAN", "starting_structure": "a calculated one, made by putting other elements into a structure from the Materials Project or the Crystallography Open Database and relaxing it with the learned potential PET-OMat"}, "ground_state": {"method": "r²SCAN", "program": "dft", "energy_above_hull_meV_per_atom": 11, "band_gap_eV": 7.33, "magnetic_order": "none"}, "notes_on_the_results": {"notes": ["The valence bands are as high at the zone-boundary point k = (0.5, 0, 0.5), to within 0.01 eV.", "Spin–orbit coupling doesn't change the gap in r²SCAN on this structure, and so is taken not to change HSE06's."], "on_the_method": {"known_error": "In our tests on 19 halides to which it gave over 6 eV, HSE06 was 2 eV narrower than the measured gap on average."}}, "run_times": {"this_property": ["HSE06 single point with band energies (16 atoms, 32 k-points, bands at 2 k-points): 17 s on 16 vCPUs (AMD EPYC).", "r²SCAN+SOC single point with band energies (16 atoms, 32 k-points, with a search for the band edges over many further k-points): 8 s on 16 vCPUs (AMD EPYC).", "Together these used 6.7 vCPU-minutes.", "Of these, the runs added for a study of the band edges with spin–orbit coupling (methods run: r²SCAN+SOC) used 2.1 vCPU-minutes.", "A calculation may also rest on runs that weren't added for it."]}}